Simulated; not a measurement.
{"formula": "CuSbOSe", "space_group": "Aem2", "property": "Bader charges", "method": {"name": "r²SCAN, with Bader's analysis of the density", "program": "our DFT code", "known_error": "In our tests on over 100 crystals, our DFT code's and VASP's mean charges of an element differed by 0.01 e in the median, and by about 0.3 e at most, in perchlorates, where our DFT code's match a calculation with all the electrons."}, "notes": ["A Bader charge is not an oxidation state: in a salt it's usually smaller, and in an alloy it also counts how the atoms share the space.", "Our own script averages the atoms' charges, and gives any maximum of the density on a bond between two like atoms of a non-metal or metalloid to those atoms.", "The values leave out spin–orbit coupling.", "The remaining notes are on the crystal's structure and ground state.", "r²SCAN puts Cu's and Ag's filled d levels too high, so such a compound's gap is typically 0.6 to 1.1 eV too narrow, and can close."], "structure": {"cell": {"a": 8.858, "b": 5.559, "c": 5.834}, "sites": [["Cu", "4a", 0, 0, 0], ["Sb", "4c", 0.3662, 0.25, 0.1527], ["O", "4b", 0.5, 0, 0.5019], ["Se", "4c", 0.1693, 0.25, 0.7833]], "relaxed_in": "r²SCAN", "starting_structure": "a calculated one from the Open Quantum Materials Database"}, "values": {"mean_charges_e": {"Cu": 0.39, "Sb": 1.7, "O": -1.29, "Se": -0.81}, "mean_basin_volumes_Å3": {"Cu": 13.8, "Sb": 19.3, "O": 13.3, "Se": 25.4}}, "ground_state": {"method": "r²SCAN", "program": "our DFT code", "energy_above_hull_meV_per_atom": 73, "magnetic_order": "none"}, "run_times": {"this_property": ["Our DFT code, r²SCAN single point with Bader charges (8 atoms, 300 k-points): 26 s on 4 vCPUs (AMD EPYC)."]}}